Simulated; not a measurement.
{"material": "ZrCo2Si2", "structure_type": "ThCr2Si2 type", "space_group": "I4/mmm (139)", "method": "Plane-wave PAW DFT, on a perfect, fully ordered crystal. r²SCAN, PBEsol and RPBE each relaxed it at 0 K within its space group, and searched its primitive cell for a lower electronic or magnetic state. Each keeps its own lattice. The main method is r²SCAN, whose lattice and moments any further method takes, with no such search. Spin–orbit coupling is left out unless it's named. The linearised Boltzmann equation was solved with harmonic phonons and their couplings from density-functional perturbation theory. It leaves out thermal expansion, anharmonicity, defects, and scattering by other electrons or by spins. A mean resistivity is that of the mean conductivity. A mean free path is the Fermi surface's ρλ over the resistivity, unless it's weighted by the current.", "lab_check": "This method missed its lab check. At room temperature the main method differed from the measured phonon-limited resistivities of 10 compounds by a factor of 1.6 on average (7 too low). Studies of one compound can differ by 70%. It differed from 16 less certain values, most of which include defects' resistance, by a factor of 1.9 on average (15 too low).", "conventional_cell_by_method": {"r²SCAN": {"a_A": 3.719, "c_A": 9.6016}, "PBEsol": {"a_A": 3.7042, "c_A": 9.5801}, "RPBE": {"a_A": 3.767, "c_A": 9.7318}}, "primitive_cell_in_r²SCAN": {"vectors_A": [[-1.8595, 1.8595, 4.8008], [1.8595, -1.8595, 4.8008], [1.8595, 1.8595, -4.8008]], "fractional_sites": [["Zr", 0.0, 0.0, 0.0], ["Co", 0.25, 0.75, 0.5], ["Co", 0.75, 0.25, 0.5], ["Si", 0.3772, 0.3772, 0.0], ["Si", 0.6228, 0.6228, 0.0]]}, "by_method": {"r²SCAN": {"resistivity_uohm_cm": {"295 K": {"along a": 17.4, "along c": 7.42, "mean": 12.0}, "373 K": {"along a": 23.0, "along c": 9.75, "mean": 15.8}, "673 K": {"along a": 44.2, "along c": 18.6, "mean": 30.3}}, "at_295_K": {"mean_free_path_nm": {"along a": 9.66, "along c": 11.7}, "current_weighted_mean_free_path_nm": {"along a": 11.0, "along c": 12.3}}, "on_the_0_K_Fermi_surface": {"electron_phonon_coupling": 0.213, "transport_coupling": {"along a": 0.239, "along c": 0.222}, "log_mean_phonon_meV": 25.1, "squared_plasma_energy_eV2": {"along a": 14.0, "along c": 31.1}}}, "PBEsol": {"resistivity_uohm_cm": {"295 K": {"along a": 17.3, "along c": 7.27, "mean": 11.9}, "373 K": {"along a": 22.9, "along c": 9.6, "mean": 15.7}, "673 K": {"along a": 44.6, "along c": 18.5, "mean": 30.4}}, "at_295_K": {"mean_free_path_nm": {"along a": 9.3, "along c": 11.3}, "current_weighted_mean_free_path_nm": {"along a": 10.6, "along c": 11.7}}, "on_the_0_K_Fermi_surface": {"electron_phonon_coupling": 0.206, "transport_coupling": {"along a": 0.229, "along c": 0.214}, "log_mean_phonon_meV": 24.7, "squared_plasma_energy_eV2": {"along a": 13.7, "along c": 31.2}}}, "RPBE": {"resistivity_uohm_cm": {"295 K": {"along a": 19.4, "along c": 8.12, "mean": 13.3}, "373 K": {"along a": 25.7, "along c": 10.7, "mean": 17.5}, "673 K": {"along a": 49.9, "along c": 20.6, "mean": 33.8}}, "at_295_K": {"mean_free_path_nm": {"along a": 8.58, "along c": 10.5}, "current_weighted_mean_free_path_nm": {"along a": 9.88, "along c": 10.9}}, "on_the_0_K_Fermi_surface": {"electron_phonon_coupling": 0.211, "transport_coupling": {"along a": 0.236, "along c": 0.22}, "log_mean_phonon_meV": 23.4, "squared_plasma_energy_eV2": {"along a": 12.7, "along c": 28.8}}}, "r²SCAN with spin–orbit coupling": {"resistivity_uohm_cm": {"295 K": {"along a": 17.6, "along c": 7.5, "mean": 12.1}, "373 K": {"along a": 23.3, "along c": 9.85, "mean": 16.0}, "673 K": {"along a": 44.7, "along c": 18.9, "mean": 30.7}}, "at_295_K": {"mean_free_path_nm": {"along a": 9.62, "along c": 11.6}, "current_weighted_mean_free_path_nm": {"along a": 11.0, "along c": 12.2}}, "on_the_0_K_Fermi_surface": {"electron_phonon_coupling": 0.214, "transport_coupling": {"along a": 0.239, "along c": 0.221}, "log_mean_phonon_meV": 25.1, "squared_plasma_energy_eV2": {"along a": 13.8, "along c": 30.8}}}}, "mean_resistivity_at_295_K": {"range_across_methods_as_percent_of_their_mean": 11.0, "over_copper's_in_the_same_functional": {"r²SCAN": 7.25, "PBEsol": 7.31, "RPBE": 7.11, "r²SCAN with spin–orbit coupling": 7.33}}, "convergence_in_r²SCAN_at_295_K": {"meshes": {"electrons": [20, 20, 20], "phonons": [4, 4, 4], "scattering": [16, 16, 16]}, "compared_with": {"electrons": [30, 30, 30], "phonons": [6, 6, 6], "scattering": [24, 24, 24]}, "largest_change_of_the_resistivity_along_an_axis_percent": -0.1}, "run_times": ["r²SCAN relaxation of the crystal, with a search for lower electronic states, in the DFT code (5 atoms): 315 s on 32 vCPUs (AMD EPYC).", "PBEsol relaxation of the crystal, with a search for lower electronic states, in the DFT code (5 atoms): 166 s on 32 vCPUs (AMD EPYC).", "RPBE relaxation of the crystal, with a search for lower electronic states, in the DFT code (5 atoms): 142 s on 32 vCPUs (AMD EPYC).", "r²SCAN phonons and phonon-limited resistivity, in the DFT code, 2 runs (5 atoms): 1,208 to 1,220 s each on 32 vCPUs (AMD EPYC).", "PBEsol phonons and phonon-limited resistivity, in the DFT code, 2 runs (5 atoms): 921 to 924 s each on 32 vCPUs (AMD EPYC).", "RPBE phonons and phonon-limited resistivity, in the DFT code, 2 runs (5 atoms): 508 to 729 s each on 32 vCPUs (AMD EPYC).", "r²SCAN with spin–orbit coupling phonons and phonon-limited resistivity, in the DFT code, 2 runs (5 atoms): 386 to 395 s each on one H100.", "r²SCAN phonons and phonon-limited resistivity, in the DFT code (5 atoms): 556 s on one H100."]}